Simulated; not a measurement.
{"formula": "CaY5Ru4", "space_group": "P4/mmm", "property": "plasma frequency and Fermi velocity", "method": {"name": "r²SCAN", "program": "The DFT code and BoltzTraP2 26.3.1", "known_error": "In our tests on 28 metals, its plasma frequencies missed the measured ones by 13% in the median and were mostly too high, most of all in the magnets Fe and FeSn, at 1.7 and 2.6 times the measured."}, "notes": ["BoltzTraP2 interpolated the bands from 242 irreducible k-points. The sums over the Fermi surface are at 300 K, without spin–orbit coupling. The plasma frequency is Drude's, unscreened. All electrons are taken to have one mean free path λ, which isn't calculated. Correlations that make electrons heavier are left out."], "values": {"plasma_frequency_eV": 4.32, "rms_fermi_velocity_1e5_m_per_s": 5.39, "resistivity_times_mean_free_path_1e-16_ohm_m2": 15.2, "lowest_plasma_frequency_eV": 4.13, "highest_plasma_frequency_eV": 4.41, "resistivity_times_mean_free_path_along_best_axis_1e-16_ohm_m2": 14.2, "resistivity_times_mean_free_path_along_worst_axis_1e-16_ohm_m2": 17.7}, "structure": {"cell": {"a": 3.424, "c": 19.577}, "sites": [["Ca", "1a", 0, 0, 0], ["Y", "1d", 0.5, 0.5, 0.5], ["Y", "2h", 0.5, 0.5, 0.1591], ["Y", "2h", 0.5, 0.5, 0.3284], ["Ru", "2g", 0, 0, 0.2373], ["Ru", "2g", 0, 0, 0.4136]], "relaxed_in": "r²SCAN", "starting_structure": "a calculated one from the Alexandria database"}, "ground_state": {"method": "r²SCAN", "program": "dft", "energy_above_hull_meV_per_atom": 28, "magnetic_order": "none"}, "notes_on_the_results": {"notes": ["The plasma frequency is 4.41 eV in the ab plane and 4.13 along c, with a root mean square of 4.32. On their own k-mesh, these sums have 0.56 states per eV and atom at the Fermi level.", "The resistivity times λ is 14.2 × 10⁻¹⁶ Ω m² in the ab plane and 17.7 along c, with a harmonic mean of 15.2."]}, "run_times": {"this_property": ["r²SCAN single point with band energies (10 atoms, 196 k-points, bands at 56 k-points): 28 s on 4 vCPUs (AMD EPYC).", "r²SCAN single point with band energies, 4 runs (10 atoms, 196 k-points): from 13 s (bands at 108 k-points) to 26 s (bands at 320 k-points) on 16 vCPUs (AMD EPYC), summing to 82 s.", "BoltzTraP2, band interpolation and Boltzmann transport, 3 runs (10 atoms, 11 bands): from 5 s (56 irreducible k-points) to 6 s (242 irreducible k-points) on 4 vCPUs (AMD EPYC), summing to 16 s.", "Together these used 25 vCPU-minutes."]}}